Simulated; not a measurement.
{"formula": "In2TeSe2", "space_group": "I4_1md", "property": "Seebeck coefficient against doping and temperature", "of": {"carriers": "holes"}, "method": {"name": "Boltzmann equation at a constant relaxation time, on r²SCAN's bands with spin–orbit coupling and without rVV10", "program": "The DFT code and BoltzTraP2 26.3.1"}, "notes": ["BoltzTraP2 interpolated the bands from 43 k-points that symmetry leaves distinct, and misses further points near the edges by about 2 meV.", "Each mass is that of one parabolic band with as many holes and the same conductivity or Seebeck coefficient.", "The values without an axis are for grains of all orientations side by side.", "While one sign of carrier conducts, the coefficient depends on how the relaxation time changes with energy, and not on its length. The second set of values has scattering in proportion to the density of states, which in doped crystals missed measurements by more, nearly always falling short, and sometimes had the wrong sign.", "Doping only moves the Fermi level in the static crystal's bands, which is crude at 10²¹ per cm³. Phonon drag and polarons are left out, and whether the crystal can be so doped or so heated isn't calculated.", "The remaining notes are on the crystal's structure and ground state.", "The gap in r²SCAN+rVV10 is typically 20 to 30% too narrow, by our tests.", "With spin–orbit coupling a gap in r²SCAN+rVV10 is usually too narrow, so it needn't be nearer the real one than the gap without."], "caution": "Some of these results are doubtful; see the notes after them.", "values": {"net_doping_per_cm3": [1e+18, 1e+19, 1e+20, 1e+21], "seebeck_coefficient_microvolt_per_K": {"300 K": [445, 255, 113, 68], "600 K": [601, 405, 227, 102], "900 K": [688, 491, 299, 135]}, "seebeck_coefficient_with_scattering_by_density_of_states_microvolt_per_K": {"300 K": [362, 171, 20, -29], "600 K": [490, 293, 108, -16], "900 K": [574, 377, 184, 26]}, "seebeck_coefficient_by_axis_microvolt_per_K": {"a": {"300 K": [437, 246, 100, 63], "600 K": [585, 389, 212, 99], "900 K": [679, 482, 291, 136]}, "c": {"300 K": [493, 304, 162, 76], "600 K": [652, 455, 270, 108], "900 K": [712, 514, 319, 132]}}, "conductivity_over_relaxation_time_1e18_per_ohm_m_s": {"300 K": [0.033, 0.31, 2.1, 8.8], "600 K": [0.015, 0.15, 1.3, 7.1], "900 K": [0.0089, 0.088, 0.83, 5.7]}, "conductivity_over_relaxation_time_by_axis_1e18_per_ohm_m_s": {"a": {"300 K": [0.042, 0.39, 2.5, 8.3], "600 K": [0.018, 0.17, 1.4, 7.0], "900 K": [0.0097, 0.096, 0.89, 5.8]}, "c": {"300 K": [0.014, 0.14, 1.3, 9.9], "600 K": [0.011, 0.1, 0.99, 7.3], "900 K": [0.0073, 0.073, 0.7, 5.4]}}, "undoped_seebeck_coefficient_microvolt_per_K": {"900 K": -834}, "undoped_seebeck_coefficient_with_scattering_by_density_of_states_microvolt_per_K": {"900 K": -920}, "undoped_seebeck_coefficient_by_axis_microvolt_per_K": {"a": {"900 K": -818}, "c": {"900 K": -865}}, "undoped_conductivity_over_relaxation_time_1e18_per_ohm_m_s": {"900 K": 0.00017}, "undoped_conductivity_over_relaxation_time_by_axis_1e18_per_ohm_m_s": {"a": {"900 K": 0.00018}, "c": {"900 K": 0.00017}}, "undoped_carriers_of_each_sign_per_cm3": {"900 K": 1500000000000000.0}, "fermi_level_below_the_valence_band_top_eV": {"300 K": [-0.07, -0.01, 0.07, 0.2], "600 K": [-0.23, -0.11, 0.01, 0.17], "900 K": [-0.44, -0.26, -0.08, 0.13]}, "conductivity_mass_in_electron_masses": {"300 K": [0.86, 0.92, 1.4, 3.2], "600 K": [1.8, 1.9, 2.2, 4.0], "900 K": [3.2, 3.2, 3.4, 5.0]}, "seebeck_mass_in_electron_masses": {"300 K": [0.69, 0.71, 0.9, 2.3], "600 K": [1.1, 1.2, 1.3, 1.9], "900 K": [1.5, 1.5, 1.6, 1.7]}, "highest_power_factor_over_relaxation_time_1e10_W_per_m_K2_s": {"300 K": 4.1, "600 K": 8.3, "900 K": 11}, "doping_at_that_power_factor_per_cm3": {"300 K": 1e+21, "600 K": 5e+20, "900 K": 6e+20}, "seebeck_coefficient_at_that_power_factor_microvolt_per_K": {"300 K": 69, "600 K": 138, "900 K": 172}, "with_a_coefficient_of_at_least_100_microvolt_per_K": {"highest_power_factor_over_relaxation_time_1e10_W_per_m_K2_s": {"300 K": 2.6}, "doping_at_that_power_factor_per_cm3": {"300 K": 1e+20}, "seebeck_coefficient_at_that_power_factor_microvolt_per_K": {"300 K": 101}}, "gap_of_these_bands_eV": 1.65}, "structure": {"cell": {"a": 7.698, "c": 11.441}, "sites": [["In", "8b", 0, 0.2301, 0], ["Te", "4a", 0, 0, 0.5944], ["Se", "8b", 0, 0.2458, 0.2265]], "relaxed_in": "r²SCAN+rVV10", "starting_structure": "a calculated one, made by putting other elements into a structure from the Materials Project or the Crystallography Open Database and relaxing it with the learned potential PET-OMat"}, "ground_state": {"method": "r²SCAN+rVV10", "program": "dft", "energy_above_hull_meV_per_atom": 9, "magnetic_order": "none"}, "notes_on_the_results": {"notes": ["The bands have a gap of 1.65 eV, against a gap of 1.81 eV without spin–orbit coupling.", "Within 0.3 eV of their top, the valence bands have maxima at Γ (one valley) and at Γ (one valley, 0.18 eV lower).", "The undoped values hang on the gap, and the coefficient above all on the assumption that electrons and holes have the same relaxation time. At 900 K they hold only for a perfect crystal, since a real one's defects can outnumber so few carriers. At 900 K the coefficient can be tens of μV/K off, since the sums count no state over 18 kT from the Fermi level. At 300 and 600 K the gap is too wide for the sums to give them.", "The highest power factor is sought among the dopings of 10¹⁷ to 10²¹ per cm³ that give the coefficient the carriers' own sign, and leave the Fermi level within 0.5 eV of the gap. At 300 K its coefficient is under 100 μV/K in size, so the carriers' own conduction of heat would leave a poor thermoelectric."], "on_the_method": {"known_error": "In our only tests with gaps over 1 eV in r²SCAN, on three oxides and TiCoSb, whose gaps reach 2.2 eV, it fell short of all 14 measured coefficients, typically by a third."}}, "run_times": {"this_property": ["r²SCAN single point, 2 runs (10 atoms): 5 s (3×3×3 k-mesh) and 22 s (5×5×5 k-mesh) on 4 vCPUs.", "r²SCAN single point with band energies (10 atoms, 3×3×3 k-mesh, bands at 42 k-points): 10 s on 16 vCPUs (Intel Xeon).", "r²SCAN single point with band energies (10 atoms, 3×3×3 k-mesh, bands at 3 k-points): 6 s on 4 vCPUs (AMD EPYC 9R45).", "r²SCAN+SOC single point with band energies, 3 runs (10 atoms, 3×3×3 k-mesh): from 19 s (bands at 18 k-points) to 30 s (bands at 31 k-points) on 16 vCPUs (AMD EPYC), summing to 70 s.", "r²SCAN+SOC single point with band energies (10 atoms, 3×3×3 k-mesh, bands at 3 k-points): 28 s on 4 vCPUs (AMD EPYC).", "BoltzTraP2, band interpolation and Boltzmann transport (10 atoms, 16 bands, 43 irreducible k-points): 6 s on 4 vCPUs (AMD EPYC).", "BoltzTraP2, band interpolation and search for valleys (10 atoms, 16 bands, 43 irreducible k-points): 5 s on 4 vCPUs (AMD EPYC).", "Together these used 26 vCPU-minutes."]}}